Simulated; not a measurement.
{"material": "amorphous SiO₂/largely crystalline HfO₂ with an oxide layer of 75% V and 25% Sn", "family": "dipole layers between amorphous silica and largely crystalline hafnia", "design": {"dopant": "Sn", "codopant": "V", "share": 75}, "added_cations_1e14_per_cm2": {"Sn": 1.81, "V": 5.44}, "method": "Learned potentials made this structure. NEP89 quenched the two films, and PET-MAD relaxed them, and then, with every mass set to 25 u, melted the middle of the stack at 5000 K, held it at 3200 K for 4.5 ps, cooled it to 1400 K in 9 ps and then to 100 K, and relaxed it. r²SCAN at 500 eV (PAW, Γ point, dipole correction) then relaxed it for up to 12 steps, towards 0.12 eV/Å. Atoms tagged 0 stayed where the potentials put them, and those tagged 2 moved as one body. The undoped stacks' and crystalline oxides' values were calculated beforehand in the DFT code, with the same PAW files. A threshold shift is the vacuum step of a blank, which is the same stack with a layer of HfO₂, less this stack's.", "check_against_measurements": "This method missed its check: for six elements, differences between mean shifts were 0.32 V off, where 0.25 was allowed and predicting no change gives 0.44. That supports a large change's direction, and not its size. The other quantities are unchecked. No measured shift was compared for Sn. No measured shift was compared for V.", "limits": "There is no silicon channel, gate metal or fixed charge, and the layer was put at the interface by hand. The potentials have no explicit long-range electrostatics. PET-MAD's energies favour large dipoles more than r²SCAN's do, so it probably exaggerates differences between layers. The slab's free faces can set its gap. The melt's height is fixed by an assumed volume for each oxide, which the added thickness mostly repeats.", "note": "This is one small glass. Its step scatters from glass to glass by 0.6 to 1.2 V, depending on the layer, so only the mean of many is a prediction. A state's shares are as the DFT code divides it among the atoms, and another division would give other shares.", "zero_of_the_shifts": "The blank only adds HfO₂ to HfO₂, which should shift nothing, yet its vacuum step lies 0.26 ± 0.05 V from that of the stack with no layer, for an unknown cause. So the zero of these shifts is unsure by about that much, and those from the blank were mostly more negative than the measured ones. This layer's mean shift is negative from the blank and positive from the stack with no layer, so the calculation doesn't show which way it moves a threshold.", "threshold_shift_of_all_cells_V": {"mean": -0.144, "standard_error": 0.078, "cells": 119, "mean_from_the_stack_with_no_layer": 0.134}, "r2SCAN": {"vacuum_step_hafnia_less_silica_eV": -0.64, "slab_gap_eV": 1.938, "highest_filled_state_shares": {"O": 0.93, "Si": 0.0, "Hf": 0.05, "V": 0.03, "Sn": 0.0}, "lowest_empty_state_shares": {"O": 0.39, "Si": 0.01, "Hf": 0.01, "V": 0.4, "Sn": 0.19}, "threshold_shift_V": -1.221, "largest_force_left_eV_per_angstrom": 2.632, "dopants": {"Sn": {"effective_coordination_number": 4.87, "oxygen_bond_angstrom": 2.033, "share_of_its_oxygens_on_Si": 0.1, "share_of_its_oxygens_on_Hf": 0.2}, "V": {"effective_coordination_number": 3.96, "oxygen_bond_angstrom": 1.712, "share_of_its_oxygens_on_Si": 0.04, "share_of_its_oxygens_on_Hf": 0.57}}, "Si_O_Si_bridges": 47, "oxygens_on_one_Si": 2, "O_O_bonds": 0}, "structure_from_the_learned_potentials": {"cell_angstrom": [10.5, 10.5, 30.0], "elements": "O O O O Si O Si O O O O O Si O O Si Si Si O Si Si O O O Si O Si O O Si O O O Si O O O O O Si Si O O Si O O O O O Si Si O O O O O O Si Si O Si O O O Si Si O O Si O O Si O Hf Hf O O O O O O O O O O O O Hf O O Hf Hf O O O Hf Hf O O Hf O Hf Hf O Hf Hf Hf Hf O O Hf O Hf O O O O O O O O O O Hf O O O O Hf Hf Hf Hf O O O O Hf O Hf O O Hf O O O O O O O V V V O O Sn O O O O O V O O O V O O O V Sn O", "tags": "010011110010000101000110111100010010000011101100100010111111000110101101212112222211122112221222111211121121112222121111211121222112122222212111111111111111111111111111111", "positions_angstrom": [[7.958, 3.794, 7.729], [6.067, 8.454, 10.125], [5.118, 6.359, 5.429], [9.864, 5.05, 6.178], [2.88, 9.731, 9.619], [0.802, 2.818, 9.883], [3.408, 4.504, 11.011], [6.195, 10.082, 12.096], [9.252, 0.925, 7.881], [0.346, 1.408, 5.748], [8.395, 0.621, 19.546], [6.62, 9.999, 7.743], [1.799, 3.466, 8.692], [5.679, 4.941, 7.518], [5.818, 0.955, 5.57], [0.228, 7.659, 12.142], [1.825, 1.175, 6.425], [5.949, 8.498, 11.765], [1.164, 7.209, 6.636], [4.845, 2.131, 6.121], [5.746, 4.946, 5.885], [6.526, 3.667, 9.773], [6.668, 2.241, 11.909], [1.703, 10.051, 6.431], [0.864, 1.333, 10.551], [4.573, 7.876, 12.39], [8.086, 6.36, 11.851], [7.479, 3.457, 17.891], [5.318, 7.782, 7.759], [0.31, 5.913, 7.21], [3.46, 8.271, 6.084], [3.325, 6.13, 10.862], [8.858, 8.914, 8.91], [5.643, 9.071, 8.692], [2.845, 8.82, 10.913], [2.117, 8.838, 8.509], [7.311, 4.863, 5.42], [4.976, 3.59, 5.369], [1.847, 2.175, 7.713], [2.095, 8.552, 6.911], [9.404, 7.488, 9.484], [10.39, 9.15, 12.652], [7.608, 0.547, 10.022], [9.296, 1.217, 6.251], [9.547, 6.59, 12.566], [3.162, 3.891, 9.484], [4.357, 10.012, 9.01], [9.771, 6.56, 8.235], [8.269, 6.639, 10.26], [6.4, 3.652, 8.202], [5.002, 7.804, 6.159], [8.697, 2.614, 5.675], [0.152, 7.695, 10.499], [8.28, 0.032, 5.702], [10.208, 0.307, 10.097], [8.603, 0.583, 12.409], [7.443, 4.86, 12.004], [8.912, 0.029, 9.183], [7.238, 0.747, 11.611], [1.744, 7.258, 12.6], [6.719, 10.214, 6.106], [3.318, 1.574, 5.847], [5.481, 2.404, 7.631], [0.659, 1.241, 12.211], [10.056, 0.194, 12.968], [8.514, 4.124, 6.233], [2.261, 0.655, 10.064], [6.064, 8.851, 5.481], [6.408, 3.754, 11.371], [7.101, 7.538, 12.384], [1.253, 4.799, 7.942], [3.123, 7.474, 11.742], [6.314, 2.395, 22.807], [9.075, 9.283, 20.416], [7.779, 2.392, 24.2], [9.148, 8.507, 15.964], [10.277, 4.182, 20.932], [1.061, 5.895, 22.811], [1.062, 9.399, 22.807], [1.064, 2.398, 22.817], [9.037, 9.408, 22.61], [3.825, 7.649, 24.566], [0.828, 4.033, 14.29], [6.753, 8.063, 17.42], [7.689, 7.49, 20.896], [6.631, 4.14, 24.63], [3.788, 9.409, 22.611], [0.869, 0.824, 18.896], [5.033, 0.656, 20.86], [3.824, 4.147, 24.577], [5.201, 7.643, 23.101], [7.784, 5.892, 24.199], [10.209, 0.788, 21.043], [1.386, 7.648, 24.619], [9.04, 2.396, 22.618], [5.195, 0.645, 23.099], [6.253, 4.255, 19.413], [0.761, 3.948, 17.026], [4.711, 2.934, 18.593], [10.445, 0.648, 23.102], [2.52, 0.596, 20.385], [6.227, 7.617, 19.427], [3.632, 9.415, 20.451], [6.637, 7.643, 24.625], [3.482, 5.936, 20.465], [8.918, 2.442, 20.51], [7.784, 9.396, 24.196], [3.551, 2.447, 20.348], [10.29, 7.502, 20.998], [10.131, 2.529, 18.946], [2.534, 5.895, 24.196], [6.311, 9.394, 22.811], [2.532, 2.396, 24.205], [9.071, 4.147, 24.573], [2.453, 4.12, 20.733], [1.38, 0.645, 24.629], [1.482, 7.958, 17.195], [0.477, 9.465, 19.5], [2.438, 7.8, 20.378], [8.883, 3.353, 15.526], [9.071, 0.644, 24.575], [9.156, 8.065, 18.723], [4.942, 4.099, 20.989], [8.893, 5.968, 20.447], [6.628, 0.645, 24.625], [2.181, 0.033, 17.564], [3.822, 0.648, 24.573], [1.383, 4.149, 24.631], [10.449, 7.648, 23.098], [0.982, 4.137, 19.181], [0.848, 7.498, 19.011], [10.448, 4.144, 23.105], [6.929, 9.491, 20.118], [9.038, 5.898, 22.614], [9.076, 7.649, 24.567], [3.791, 5.893, 22.613], [2.533, 9.4, 24.195], [3.789, 2.4, 22.619], [5.196, 4.141, 23.105], [9.942, 0.455, 14.544], [6.312, 5.891, 22.814], [8.531, 6.944, 17.182], [4.884, 7.666, 21.03], [7.272, 5.482, 16.182], [5.886, 3.09, 15.757], [1.738, 9.591, 15.022], [4.095, 8.696, 16.059], [10.089, 5.775, 18.739], [9.85, 5.928, 15.894], [6.557, 0.64, 19.648], [10.405, 4.348, 15.681], [4.564, 2.411, 16.785], [4.887, 4.192, 11.637], [2.15, 2.488, 18.87], [5.617, 9.652, 16.861], [2.125, 5.826, 18.948], [3.289, 3.144, 16.157], [4.707, 9.071, 18.796], [7.361, 10.435, 15.935], [7.456, 5.971, 18.838], [2.423, 9.232, 16.421], [6.102, 0.761, 18.06], [6.849, 2.276, 20.186], [9.884, 0.318, 17.262], [9.077, 10.197, 15.95], [7.784, 4.308, 20.735], [4.443, 0.828, 16.214], [2.357, 3.886, 12.027], [7.383, 3.823, 16.269], [2.277, 2.695, 13.695], [4.99, 5.91, 19.143]]}, "structure_after_r2SCAN": {"cell_angstrom": [10.5, 10.5, 30.0], "elements": "O O O O Si O Si O O O O O Si O O Si Si Si O Si Si O O O Si O Si O O Si O O O Si O O O O O Si Si O O Si O O O O O Si Si O O O O O O Si Si O Si O O O Si Si O O Si O O Si O Hf Hf O O O O O O O O O O O O Hf O O Hf Hf O O O Hf Hf O O Hf O Hf Hf O Hf Hf Hf Hf O O Hf O Hf O O O O O O O O O O Hf O O O O Hf Hf Hf Hf O O O O Hf O Hf O O Hf O O O O O O O V V V O O Sn O O O O O V O O O V O O O V Sn O", "tags": "010011110010000101000110111100010010000011101100100010111111000110101101212112222211122112221222111211121121112222121111211121222112122222212111111111111111111111111111111", "positions_angstrom": [[7.958, 3.794, 7.729], [6.045, 8.421, 10.12], [5.118, 6.359, 5.429], [9.864, 5.05, 6.178], [2.894, 9.687, 9.63], [0.78, 2.835, 9.852], [3.438, 4.296, 11.129], [6.108, 10.068, 12.071], [9.252, 0.925, 7.881], [0.346, 1.408, 5.748], [8.531, 1.252, 19.657], [6.62, 9.999, 7.743], [1.799, 3.466, 8.692], [5.679, 4.941, 7.518], [5.818, 0.955, 5.57], [0.202, 7.775, 12.173], [1.825, 1.175, 6.425], [5.91, 8.466, 11.753], [1.164, 7.209, 6.636], [4.845, 2.131, 6.121], [5.746, 4.946, 5.885], [6.544, 3.661, 9.773], [6.668, 2.228, 11.895], [1.703, 10.051, 6.431], [0.881, 1.357, 10.51], [4.562, 7.77, 12.386], [8.089, 6.382, 11.85], [7.407, 4.176, 17.238], [5.318, 7.782, 7.759], [0.31, 5.913, 7.21], [3.46, 8.271, 6.084], [3.083, 5.895, 11.148], [8.858, 8.914, 8.91], [5.643, 9.071, 8.692], [2.902, 8.661, 10.842], [2.117, 8.838, 8.509], [7.311, 4.863, 5.42], [4.976, 3.59, 5.369], [1.847, 2.175, 7.713], [2.095, 8.552, 6.911], [9.409, 7.496, 9.487], [10.471, 9.29, 12.709], [7.602, 0.521, 10.025], [9.296, 1.217, 6.251], [9.532, 6.692, 12.571], [3.14, 3.842, 9.558], [4.357, 10.012, 9.01], [9.771, 6.56, 8.235], [8.281, 6.642, 10.262], [6.4, 3.652, 8.202], [5.002, 7.804, 6.159], [8.697, 2.614, 5.675], [0.132, 7.776, 10.528], [8.28, 0.032, 5.702], [10.218, 0.319, 10.094], [8.533, 0.496, 12.412], [7.508, 4.855, 12.008], [8.912, 0.03, 9.183], [7.184, 0.716, 11.597], [1.699, 7.374, 12.682], [6.719, 10.214, 6.106], [3.318, 1.574, 5.847], [5.481, 2.404, 7.631], [0.617, 1.409, 12.153], [10.054, 0.335, 12.886], [8.514, 4.124, 6.233], [2.264, 0.597, 10.115], [6.064, 8.851, 5.481], [6.46, 3.756, 11.37], [7.088, 7.544, 12.377], [1.253, 4.799, 7.942], [3.082, 7.38, 11.799], [6.527, 3.086, 22.334], [9.123, 9.793, 19.961], [7.992, 3.084, 23.727], [9.175, 9.087, 15.549], [10.421, 4.917, 20.437], [1.274, 6.586, 22.337], [1.275, 10.091, 22.334], [1.277, 3.089, 22.344], [9.25, 10.099, 22.136], [4.038, 8.34, 24.093], [0.658, 4.205, 13.766], [6.797, 8.618, 16.918], [7.826, 8.113, 20.42], [6.844, 4.832, 24.156], [4.001, 10.1, 22.137], [0.895, 1.567, 18.675], [5.241, 1.312, 20.38], [4.037, 4.838, 24.104], [5.414, 8.334, 22.627], [7.997, 6.583, 23.726], [10.627, 1.749, 20.592], [1.6, 8.339, 24.146], [9.253, 3.087, 22.144], [5.408, 1.336, 22.626], [6.373, 4.916, 18.911], [0.703, 4.4, 16.508], [4.708, 3.633, 17.922], [10.658, 1.339, 22.629], [2.729, 1.258, 19.889], [6.324, 8.207, 18.941], [3.777, 10.069, 20.019], [6.85, 8.334, 24.152], [3.575, 6.641, 19.992], [9.026, 3.202, 20.113], [7.997, 10.088, 23.723], [3.645, 3.167, 19.916], [10.458, 8.123, 20.467], [10.132, 3.234, 18.473], [2.747, 6.586, 23.723], [6.524, 10.086, 22.337], [2.745, 3.088, 23.731], [9.284, 4.838, 24.1], [2.56, 4.844, 20.235], [1.593, 1.336, 24.155], [1.529, 8.984, 16.597], [0.547, 10.145, 19.063], [2.556, 8.507, 19.83], [8.777, 3.945, 14.968], [9.284, 1.336, 24.101], [9.265, 8.7, 18.202], [5.067, 4.711, 20.462], [9.052, 6.598, 19.987], [6.841, 1.336, 24.152], [2.346, 0.868, 17.088], [4.035, 1.339, 24.1], [1.596, 4.84, 24.158], [10.662, 8.339, 22.624], [1.066, 4.831, 18.689], [0.948, 8.227, 18.484], [10.661, 4.836, 22.632], [7.074, 10.05, 19.42], [9.251, 6.589, 22.14], [9.289, 8.34, 24.093], [4.004, 6.584, 22.14], [2.746, 10.091, 23.721], [4.002, 3.091, 22.145], [5.409, 4.833, 22.631], [10.075, 0.925, 14.375], [6.525, 6.582, 22.341], [8.623, 7.489, 16.709], [5.018, 8.333, 20.536], [7.304, 6.204, 15.543], [5.677, 3.954, 15.152], [2.099, 11.156, 14.385], [4.033, 9.648, 15.633], [10.192, 6.457, 18.18], [9.973, 6.451, 15.397], [6.7, 1.288, 19.281], [10.348, 4.822, 15.19], [4.469, 3.191, 16.191], [4.97, 4.266, 11.654], [2.21, 3.17, 18.442], [5.713, 10.281, 16.528], [2.206, 6.539, 18.412], [3.03, 3.58, 15.317], [4.769, 9.685, 18.291], [7.311, 11.002, 15.439], [7.571, 6.597, 18.343], [2.456, 10.268, 15.909], [6.379, 1.348, 17.669], [7.0, 3.006, 19.522], [9.734, 0.873, 17.031], [9.015, 10.759, 15.681], [7.872, 5.01, 20.281], [4.688, 1.609, 15.904], [2.649, 3.273, 12.069], [7.285, 4.548, 15.643], [1.957, 2.757, 13.853], [5.061, 6.544, 18.655]]}, "run_times": ["melt and quench of 2 cells with the learned potential PET-MAD, 64 runs (171 atoms): 2,137 to 6,844 s each on 4 vCPUs (AMD EPYC, Intel Xeon).", "r²SCAN relaxation, 128 runs (171 atoms): 112 to 1,856 s each on 16 vCPUs (AMD EPYC, Intel Xeon).", "HSE06 single point, 4 runs (171 atoms): 634 to 1,281 s each on 16 vCPUs (AMD EPYC, Intel Xeon)."]}